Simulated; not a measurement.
{"step": "Si• + NH₃ → Si–NH₂ + H", "site": "a dangling bond on Si, backed by one Ge, one O and one Si", "place": "0.7 Å into the Si₀.₅Ge₀.₅ from interface 1, the upper (001) face of Si₀.₅Ge₀.₅ under SiO₂", "stack": "HfO₂/SiO₂ on Si₀.₅Ge₀.₅(001)", "series": ["a molecule that passivates one dangling bond and frees an H atom (at H102, a dangling bond on Si, backed by one Ge, one O and one Si) in a stack of HfO₂/SiO₂ on Si₀.₅Ge₀.₅(001), by the molecule", "X• + NH₃ → X–NH₂ + H (X is the site's own atom), at the dangling bond that H102 leaves in a stack of HfO₂/SiO₂ on Si(001), and in stacks of the same bonding, by the channel's share of Ge"], "model": "The clean cell has 289 atoms and is 10.9 × 10.9 Å in the plane. It repeats 16 Å of Si₀.₅Ge₀.₅, 6 Å of amorphous SiO₂, 10 Å of amorphous HfO₂ and 6 Å of amorphous SiO₂, with no vacuum. The cell is a periodic stack of 16 Å of Si₀.₅Ge₀.₅(001), at Si's r²SCAN lattice in the plane, and 10 Å of amorphous HfO₂, of about 9.5 g/cm³, with 6 Å of amorphous SiO₂ between them on each side. The alloy is ordered, and its outermost plane on each face is all Si. The channel's two faces have 24 Si–O and 4 Si–H bonds, and 2 Si–Si between their own atoms. The film has just enough oxygen to close every shell. The learned potentials NEP89 and PET-MAD melted the film and cooled it over about 160 ps, with restraints that kept the faces' chosen bonds, the layers and a small dipole, and kept it from crystallising. It was chosen from several such quenches for a clean gap and a weak field in the channel, in r²SCAN, as HfO₂/SiO₂ on Si(001), whose elements were then changed. r²SCAN made and undid 12 defects in it, to let it settle, and relaxed its atoms and its period. A real interface has many local structures, and this is only one model.", "method": "Plane-wave PAW DFT in our DFT code, with waves that fade out about a cutoff of 510 eV and end at 561, the one k-point (¼, ¼, ¼) and 0.01 eV of Gaussian smearing. A model of springs sketched routes for this step, with its possible partners and the sides from which they meet. PET-MAD and another learned potential followed those, and proposed 7 routes. The meta-GGA r²SCAN took a single point at each one's top, and relaxed the ends of each, with all atoms free in a fixed lattice. It ran a climbing-image nudged elastic band of five inner images on 2 of them, and the one with about the lowest top is given, with a preference for the named bonds and for low ends. The screened hybrid HSE06 then relaxed that route's ends and band again. The values in the double range-separated hybrid HISS and the long-range corrected hybrid LC-ωPBE are single points on HSE06's structures. The values in r²SCAN+rVV10 and the GGA RPBE are single points on r²SCAN's structures. The periodic images of each stage's fitted dipole are removed by this study's own model of layered dielectrics. Every functional's start, top and end were solved with a search for lower electronic states. This is one step at one site of one model, and another mechanism can be lower. The energies have no vibrations, tunnelling or temperature.", "known_errors": "Against 10 measured activation energies of H₂'s reaction with dangling bonds and of the H's loss, with zero-point terms, HSE06 was 0.35 eV off on average (16% of their size). That missed our marks, but beat predicting no change between like cases. The others' mean misses were: HISS 0.36 eV (17%), r²SCAN 0.39 eV (18%). At the Si and Ge of a channel, its barriers counted from H₂ in the gas were on average 0.33 eV too low (21%), and its energies to free an H atom 0.48 eV too high (18%). Some of the measured barriers count from H₂ dissolved in the oxide, which could move that first error by 0.1 eV (6%) either way. Those are all in Si, SiGe, SiC or SiO₂, and no other material's, passivant's or step's energy was checked. In 162 cases drawn at random, a wider search from another seed found a top over 0.1 eV lower in r²SCAN for 11, by up to 1.05 eV (65% of its barrier). In 124 cases, VASP's r²SCAN barrier on the same structures differed by 0.01 eV on average (0.9%). A site alone was relaxed once from the clean stack's structure, with no search for lower forms. ", "notes": ["In HSE06 the molecule starts bonded to Hf140, 1.70 eV under the separated parts, so the barrier from the start includes freeing it from there.", "In HSE06 and r²SCAN the H that is given off ends bonded to Si89, and not as a free atom.", "In HSE06 the path passes a well of at least 0.42 eV, so it is more than one step, and only one of its tops was climbed."], "conventions": "The reaction energy is the end's less the start's. Each is this route's own local minimum, with the reactants or the products side by side, and their lowest form can lie well under it. Atoms keep their numbers in the clean stack, but for added ones and the site's own H, which follow those, and z runs across the layers. Each near atom is given in one periodic image, so a bond may cross the cell's edge. An IAO charge is an atom's charge in our DFT code's intrinsic atomic orbitals.", "bonds_in_HSE06": {"broken": ["Ge83–Si89", "Hf140–N290", "N290–H293"], "formed": ["Si89–H293", "Si91–N290"]}, "barrier_eV": {"HSE06": 2.89, "HISS": 3.07, "LC-ωPBE": 3.05, "r²SCAN": 2.81, "r²SCAN+rVV10": 2.8, "RPBE": 2.92}, "reverse_barrier_eV": {"HSE06": 1.49, "HISS": 1.62, "LC-ωPBE": 1.61, "r²SCAN": 1.56, "r²SCAN+rVV10": 1.56, "RPBE": 1.5}, "reaction_energy_eV": {"HSE06": 1.4, "HISS": 1.45, "LC-ωPBE": 1.43, "r²SCAN": 1.25, "r²SCAN+rVV10": 1.23, "RPBE": 1.42}, "eV over the neutral dangling bond alone and NH₃ in the gas": {"start": {"HSE06": -1.7, "HISS": -1.82, "LC-ωPBE": -1.76, "r²SCAN": -1.89, "r²SCAN+rVV10": -2.14, "RPBE": -1.26}, "top": {"HSE06": 1.19, "HISS": 1.24, "LC-ωPBE": 1.29, "r²SCAN": 0.92, "r²SCAN+rVV10": 0.66, "RPBE": 1.66}, "end": {"HSE06": -0.31, "HISS": -0.37, "LC-ωPBE": -0.33, "r²SCAN": -0.64, "r²SCAN+rVV10": -0.9, "RPBE": 0.16}}, "agreement_of_the_functionals": {"spread_of_the_barrier": "0.27 eV, or 9% of HSE06's barrier", "all_give_the_reaction_energy_one_sign": true}, "paths": {"HSE06": {"distance_along_it_angstrom": [0.0, 4.22, 9.76, 13.39, 16.62, 20.3, 23.01], "uncorrected_energy_eV": [0.0, 1.29, 1.83, 1.41, 2.41, 2.88, 1.39], "lengths_angstrom": {"Ge83–Si89": [2.34, 2.35, 2.34, 2.34, 2.35, 2.34, 3.25], "Si89–H293": [6.43, 5.71, 6.13, 5.28, 5.09, 2.53, 1.48], "Si91–N290": [7.14, 5.98, 3.48, 1.89, 1.7, 1.7, 1.7], "Hf140–N290": [2.29, 3.29, 6.2, 7.74, 7.72, 7.73, 7.74], "N290–H293": [1.01, 1.01, 1.01, 1.02, 3.64, 3.68, 4.74]}}, "r²SCAN": {"distance_along_it_angstrom": [0.0, 4.39, 8.94, 12.31, 13.73, 17.29, 20.02], "uncorrected_energy_eV": [0.0, 1.71, 2.08, 2.18, 2.57, 2.8, 1.24], "lengths_angstrom": {"Ge83–Si89": [2.34, 2.35, 2.35, 2.35, 2.34, 2.33, 3.25], "Si89–H293": [6.58, 5.41, 5.96, 5.78, 5.31, 2.53, 1.48], "Si91–N290": [7.1, 5.53, 3.31, 1.7, 1.7, 1.71, 1.71], "Hf140–N290": [2.29, 3.89, 6.22, 7.84, 7.8, 7.72, 7.73], "N290–H293": [1.02, 1.01, 1.01, 2.3, 2.65, 3.7, 4.74]}}}, "hydrogen's_vibrations_in_r²SCAN": {"moving_atoms_with_all_others_held": ["H293"], "harmonic_modes_per_cm": {"start": [964, 1192, 3403], "top": ["483i", 528, 749], "end": [805, 838, 2222]}, "zero_point_energy_to_add_eV": {"barrier": {"H": -0.265, "D": -0.188}, "reverse_barrier": {"H": -0.16, "D": -0.113}, "reaction_energy": {"H": -0.105, "D": -0.074}}}, "rates": {"about": "Estimates as (kT/h) exp(−barrier/kT), with any zero-point term above, and with no entropy or tunnelling. They are for atoms that already lie as at that end, so the supply of a reactant isn't in them. A barrier under 0.15 eV has none, nor has a path with no top between its ends, or an end that is held or that lies over a dip. The isotope ratio is from the harmonic partition functions of the modes above. An error of 0.1 eV is a factor of 18 at 125 °C, and of 6 at 400 °C.", "forward at 125 °C": {"log10_per_second": {"HSE06": -20.3, "HISS": -22.6, "LC-ωPBE": -22.3, "r²SCAN": -19.3, "r²SCAN+rVV10": -19.2, "RPBE": -20.7}, "spread_in_decades": 3.4, "rate_over_that_with_D_for_every_moving_H": 8.4}, "forward at 400 °C": {"log10_per_second": {"HSE06": -6.5, "HISS": -7.9, "LC-ωPBE": -7.7, "r²SCAN": -5.9, "r²SCAN+rVV10": -5.8, "RPBE": -6.7}, "spread_in_decades": 2.1, "rate_over_that_with_D_for_every_moving_H": 3.3}, "reverse at 125 °C": {"log10_per_second": {"HSE06": -3.9, "HISS": -5.6, "LC-ωPBE": -5.4, "r²SCAN": -4.8, "r²SCAN+rVV10": -4.8, "RPBE": -4.0}, "spread_in_decades": 1.7, "rate_over_that_with_D_for_every_moving_H": 3.7}, "reverse at 400 °C": {"log10_per_second": {"HSE06": 3.2, "HISS": 2.2, "LC-ωPBE": 2.3, "r²SCAN": 2.7, "r²SCAN+rVV10": 2.7, "RPBE": 3.1}, "spread_in_decades": 1.0, "rate_over_that_with_D_for_every_moving_H": 2.2}}, "electrons_in_HSE06": {"gap of Si₀.₅Ge₀.₅, eV": 0.74, "start": {"iao_charges": {"N290": -0.78, "H291": 0.34, "H292": 0.34, "H293": 0.35, "Si91": 0.54}, "hirshfeld_spins": {"Si91": 0.55}, "localised orbitals over the valence edge of Si₀.₅Ge₀.₅": [{"eV": -0.54, "spin": "up", "filling": 1.0, "largest_shares": {"Si91": 0.37, "Ge81": 0.08, "Si88": 0.07}}, {"eV": 1.07, "spin": "down", "filling": 0.0, "largest_shares": {"Si91": 0.21, "Si88": 0.06, "Ge81": 0.04}}]}, "top": {"iao_charges": {"N290": -0.91, "H291": 0.3, "H292": 0.3, "H293": -0.04, "Si91": 0.96}, "hirshfeld_spins": {"H293": 0.26, "Si78": 0.09, "Si76": 0.07, "Ge81": 0.07}, "localised orbitals over the valence edge of Si₀.₅Ge₀.₅": [{"eV": 0.67, "spin": "down", "filling": 0.0, "largest_shares": {"H293": 0.23, "Si78": 0.08, "Si76": 0.06, "Ge81": 0.04}}]}, "end": {"iao_charges": {"N290": -0.91, "H291": 0.3, "H292": 0.3, "H293": -0.16, "Si91": 0.97}, "hirshfeld_spins": {"Ge83": 0.43}, "localised orbitals over the valence edge of Si₀.₅Ge₀.₅": [{"eV": 0.9, "spin": "down", "filling": 0.0, "largest_shares": {"Ge83": 0.32, "Si92": 0.06, "Si75": 0.05}}]}}, "ends_in_HSE06": {"start": [{"atom": "N290", "bonds_angstrom": {"H293": 1.014, "H291": 1.015, "H292": 1.019, "Hf140": 2.288}, "bond_angles_degrees": [106.7, 107.4, 107.8, 110.8, 110.9, 112.9]}, {"atom": "H291", "bonds_angstrom": {"N290": 1.015}}, {"atom": "H292", "bonds_angstrom": {"N290": 1.019}}, {"atom": "H293", "bonds_angstrom": {"N290": 1.014}}, {"atom": "Si91", "bonds_angstrom": {"O97": 1.66, "Si88": 2.328, "Ge81": 2.35}, "bond_angles_degrees": [107.0, 107.3, 111.8]}], "end": [{"atom": "N290", "bonds_angstrom": {"H291": 1.004, "H292": 1.007, "Si91": 1.703}, "bond_angles_degrees": [110.3, 118.0, 126.0]}, {"atom": "H291", "bonds_angstrom": {"N290": 1.004}}, {"atom": "H292", "bonds_angstrom": {"N290": 1.007}}, {"atom": "H293", "bonds_angstrom": {"Si89": 1.476}}, {"atom": "Si91", "bonds_angstrom": {"O97": 1.676, "N290": 1.703, "Si88": 2.319, "Ge81": 2.328}, "bond_angles_degrees": [98.3, 105.4, 107.3, 108.7, 116.1, 121.6]}]}, "near_atoms_in_HSE06_angstrom": {"start": {"Ge81": [1.19, 1.47, -1.09], "O98": [1.2, -1.21, 0.76], "O97": [-1.48, 1.45, 0.76], "Si89": [0.19, -2.43, 0.38], "Si94": [-2.58, 0.31, 0.35], "Si91": [-0.38, 2.59, 0.25], "O101": [2.76, 0.65, 1.58], "O105": [-3.05, -0.47, 1.71], "O272": [0.76, 1.35, 3.24], "O100": [-0.01, -3.21, 1.81], "Si119": [2.27, 0.72, 3.12], "Ge83": [1.25, -3.91, -1.09], "O237": [-1.98, 0.89, 3.62], "H291": [4.2, 4.7, 4.42], "Si88": [-1.56, 4.19, -0.96], "Si251": [-3.35, 0.12, 3.18], "O129": [-1.1, 3.3, 3.13], "Si275": [0.96, -4.12, 2.74], "O156": [0.26, -1.35, 5.1], "O236": [3.5, 1.54, 3.81], "O214": [1.68, -3.28, 3.93], "O103": [2.17, -4.81, 1.88], "H104": [4.93, -2.6, 1.76], "O106": [4.76, 2.84, 1.96], "Si175": [-1.4, 4.87, 3.36], "O205": [0.02, -5.25, 3.41], "Si160": [4.98, 2.0, 3.31], "O241": [2.63, -2.04, 6.07], "O169": [-5.29, 2.9, 4.51], "N290": [4.48, -5.22, 4.46], "O201": [-4.53, -3.34, 5.19], "O143": [2.94, 3.15, 6.88], "Si282": [-4.86, 2.54, 6.04], "H292": [3.65, -4.65, 4.35], "O139": [-4.91, 4.02, 6.71], "O173": [3.81, -5.26, 7.25], "Hf140": [5.58, -4.7, 6.4], "H293": [5.07, -5.04, 3.65]}, "top, those over 0.1 Å from the start": {"Ge81": [1.12, 1.34, -1.14], "O98": [1.49, -1.5, 0.84], "O97": [-1.51, 1.65, 0.85], "Si94": [-2.52, 0.44, 0.39], "Si91": [-0.33, 2.63, 0.17], "O101": [2.62, 0.69, 1.59], "O105": [-3.06, -0.35, 1.71], "O272": [0.71, 1.32, 3.33], "O237": [-2.01, 0.85, 3.73], "H291": [0.65, 4.06, 1.87], "O129": [-1.19, 3.29, 3.24], "O214": [1.59, -3.28, 3.98], "N290": [0.84, -7.49, 1.13], "O201": [-4.56, -3.44, 5.19], "H292": [1.69, -7.99, 1.33], "O173": [3.8, -5.27, 7.1], "Hf140": [5.65, -4.7, 6.52], "H293": [0.0, -10.89, 0.0]}, "end, those over 0.1 Å from the start": {"Ge81": [1.19, 1.38, -1.18], "O98": [1.37, -1.36, 0.76], "Si89": [-0.14, -1.87, 1.1], "Si91": [-0.3, 2.59, 0.13], "O101": [2.67, 0.71, 1.59], "O105": [-3.15, -0.34, 1.65], "O100": [-0.01, -3.33, 1.8], "H291": [0.62, 4.04, 1.86], "O129": [-1.22, 3.27, 3.2], "O205": [0.03, -5.35, 3.39], "N290": [0.83, -7.51, 1.12], "O201": [-4.56, -3.44, 5.17], "H292": [1.7, -7.97, 1.31], "O173": [3.81, -5.27, 7.08], "Hf140": [5.65, -4.71, 6.49], "H293": [-0.68, -11.88, 2.15]}}, "other_routes_in_r²SCAN": ["Its top lies 0.51 eV under the given one's, and in it Si91–N290 doesn't change as named."], "run_times": ["r²SCAN relaxation in our DFT code (289 atoms): 192 s on 16 vCPUs (AMD EPYC).", "r²SCAN single point with a search for lower states in our DFT code, 2 runs (288 to 289 atoms): 291 to 392 s each on 32 vCPUs (AMD EPYC, Intel Xeon).", "sketches of the reaction's routes from a model of springs: 5 s on 2 vCPUs (Intel Xeon).", "searches for saddles and their ends with a learned potential, and not DFT (292 atoms): 84 s on one shared H100.", "r²SCAN single point in our DFT code, 7 runs (292 atoms): 97 to 616 s each on 32 vCPUs (AMD EPYC, Intel Xeon).", "r²SCAN relaxation of a reaction's end in our DFT code, 9 runs (288 to 292 atoms): 277 to 1,140 s each on 32 vCPUs (AMD EPYC, AMD EPYC 9755, Intel Xeon).", "search of the reaction's routes with the learned potential PET-MAD (292 atoms): 721 s on 16 vCPUs (Intel Xeon).", "r²SCAN relaxation of a reaction's end in our DFT code, 6 runs (292 atoms): 24 to 39 s each on one H100.", "r²SCAN elastic band in our DFT code, 2 runs (292 atoms): 166 to 523 s each on one H100.", "r²SCAN single point with a search for lower states in our DFT code, 3 runs (292 atoms): 22 to 31 s each on one H100.", "HSE06 relaxation in our DFT code (289 atoms): 46 s on one H200.", "HSE06 single point with a search for lower states in our DFT code (289 atoms): 80 s on one H200.", "HSE06 relaxation of a reaction's end in our DFT code, 2 runs (292 atoms): 38 to 65 s each on one H100.", "HSE06 elastic band in our DFT code (292 atoms): 1,248 s on one H100.", "HSE06 single point with a search for lower states in our DFT code, 3 runs (292 atoms): 77 to 85 s each on one H100.", "HSE06 relaxation of a reaction's end in our DFT code (288 atoms): 1,585 s on 32 vCPUs (Intel Xeon).", "HSE06 single point with a search for lower states in our DFT code (288 atoms): 1,108 s on 60 vCPUs (AMD EPYC).", "HISS single point with a search for lower states in our DFT code, 3 runs (292 atoms): 96 to 99 s each on one H100.", "HISS single point with a search for lower states in our DFT code (289 atoms): 98 s on one H200.", "HISS single point with a search for lower states in our DFT code (288 atoms): 4,106 s on 60 vCPUs (Intel Xeon).", "RPBE single point with a search for lower states in our DFT code, 3 runs (292 atoms): 21 to 28 s each on one H100.", "RPBE single point with a search for lower states in our DFT code, 2 runs (288 to 289 atoms): 175 to 307 s each on 32 vCPUs (Intel Xeon).", "r²SCAN+rVV10 single point with a search for lower states in our DFT code, 3 runs (292 atoms): 22 to 24 s each on one H100.", "r²SCAN+rVV10 single point with a search for lower states in our DFT code, 2 runs (288 to 289 atoms): 162 to 554 s each on 32 vCPUs (AMD EPYC).", "LC-ωPBE single point with a search for lower states in our DFT code, 4 runs (289 to 292 atoms): 169 to 180 s each on one H100.", "LC-ωPBE single point with a search for lower states in our DFT code (288 atoms): 4,476 s on 60 vCPUs (AMD EPYC).", "r²SCAN displacements of hydrogen in our DFT code, 3 runs (292 atoms): 363 to 1,622 s each on 32 vCPUs (AMD EPYC, Intel Xeon)."]}